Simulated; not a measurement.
{"formula": "Hf4Mo2C3As3", "space_group": "C2/c", "property": "electric field gradients and quadrupole couplings", "method": {"name": "r²SCAN", "program": "dft", "known_error": "In our tests on 74 crystals, 83 quadrupole couplings of various elements lay typically 10% from the measured ones, and within 25% four times in five, though small ones can be far off."}, "notes": ["The gradients are for atoms at rest. Vzz is the tensor's principal value of largest size. A coupling is the size of eQVzz/h, for the isotope's tabulated quadrupole moment Q (Stone, IAEA, INDC(NDS)-0833, 2021). A site's number counts its element's sites in the structure's order.", "Spin–orbit coupling is left out, which can move the gradients at and beside Hf. In our tests it moved some heavy elements' by next to nothing, and Bi's in Bi₂Se₃ by over half."], "structure": {"cell": {"a": 10.098, "b": 5.851, "c": 12.508, "beta": 105.49}, "sites": [["Hf", "8f", 0.1172, 0.0832, 0.1017], ["Hf", "8f", 0.2162, 0.0837, 0.3983], ["Mo", "8f", 0.0575, 0.4151, 0.9156], ["C", "4c", 0.25, 0.25, 0], ["C", "8f", 0.0846, 0.2461, 0.5001], ["As", "4e", 0, 0.8917, 0.25], ["As", "8f", 0.1551, 0.428, 0.251]], "relaxed_in": "r²SCAN", "starting_structure": "a calculated one from the Open Quantum Materials Database"}, "values": {"sites": {"Hf1": {"Vzz_1e21_V_per_m2": -5.48, "asymmetry": 0.74, "isotope": "177Hf", "quadrupole_coupling_size_MHz": 446, "highest_NQR_line_MHz": 90.0}, "Hf2": {"Vzz_1e21_V_per_m2": -4.83, "asymmetry": 0.36, "isotope": "177Hf", "quadrupole_coupling_size_MHz": 393, "highest_NQR_line_MHz": 83.2}, "Mo": {"Vzz_1e21_V_per_m2": -1.07, "asymmetry": 0.69, "isotope": "95Mo", "quadrupole_coupling_size_MHz": 0.571, "highest_NQR_line_MHz": 0.159}, "C1": {"Vzz_1e21_V_per_m2": 0.21, "asymmetry": 0.39}, "C2": {"Vzz_1e21_V_per_m2": 0.53, "asymmetry": 0.43}, "As1": {"Vzz_1e21_V_per_m2": 9.99, "asymmetry": 0.52, "Vzz_axis": "along b", "isotope": "75As", "quadrupole_coupling_size_MHz": 75.1, "highest_NQR_line_MHz": 39.2}, "As2": {"Vzz_1e21_V_per_m2": 9.85, "asymmetry": 0.51, "Vzz_axis": "at 47° to its shortest bond (to Mo)", "isotope": "75As", "quadrupole_coupling_size_MHz": 74.0, "highest_NQR_line_MHz": 38.6}}}, "ground_state": {"method": "r²SCAN", "program": "dft", "energy_above_hull_meV_per_atom": 20, "magnetic_order": "none"}, "notes_on_the_results": {"notes": ["By Löwdin's projections, As1's p orbital along the axis of Vzz holds 1.16 electrons, and the two across it 1.29 each on average; As2's p orbital along the axis of Vzz holds 1.17 electrons, and the two across it 1.29 each on average. These counts move charge from anions to cations, so they compare only between sites with like neighbours, and to about 0.03 electron. In our tests an imbalance of under 0.2 electron followed the gradient poorly.", "At Hf1, Hf2, Mo, C1 and C2, a coarser mesh of k-points may change the gradient by up to a quarter, or by 0.04 × 10²¹ V/m² where it is small."]}, "run_times": {"this_property": ["r²SCAN single point with electric field gradients, 2 runs (24 atoms): 53 s (288 k-points) and 2.0 min (605 k-points) on 16 vCPUs (Intel Xeon).", "r²SCAN single point (24 atoms, 288 k-points): 88 s on 16 vCPUs (Intel Xeon).", "Together these used 70 vCPU-minutes."]}}